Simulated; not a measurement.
{"formula": "CaTmCuSe3", "space_group": "Cmcm", "property": "refractive index and optical absorption", "method": {"name": "r²SCAN by independent particles, moved to HSE06's gap, without excitons, local fields, phonons or spin–orbit coupling", "program": "our DFT code", "known_error": "We have no test with 4f electrons held in the core, and in our tests on 54 other crystals with direct gaps over 1.2 eV, it missed the refractive index measured below the gap by 3% on average."}, "notes": ["The 4f electrons of Tm are held in the core, so every transition from or to them is missing, and the real crystal can absorb light below these onsets.", "The onsets share the error of HSE06's gap. In our tests on 80 compounds of Cu or Ag, HSE06 missed the measured gap by 0.35 eV on average, and was usually too narrow.", "Coordinates of k are in the reciprocal axes of the conventional cell.", "The remaining notes are on the crystal's structure and ground state.", "Tm is calculated as trivalent, with its 4f electrons held in the core, so their moment and levels are left out. Its PAW file is pslibrary's, regenerated with an added f projector that was set by agreement with VASP.", "Tm's empty 4f level may really lie below the conduction band, and narrow the gap.", "r²SCAN puts Cu's and Ag's filled d levels too high, so such a compound's gap is typically 0.6 to 1.1 eV too narrow, and can close."], "values": {"refractive_index_at_long_wavelengths": 2.61, "electronic_permittivity": 6.81, "refractive_index_at_589_nm": 2.83, "refractive_index_at_589_nm_by_polarisation": {"along a": 2.86, "along b": 2.79, "along c": 2.83}, "birefringence_at_long_wavelengths": 0.051, "birefringence_at_589_nm": 0.065, "abbe_number": null, "onset_of_direct_absorption_at_1_per_μm_eV": 2.61, "onset_above_band_gap_eV": 0.75, "onset_of_direct_absorption_at_10_per_μm_eV": 3.57, "direct_absorption_at_589_nm_per_μm": 0, "efficiency_of_an_ideal_solar_cell_0.5_μm_thick_by_direct_absorption_percent": 9.9}, "structure": {"cell": {"a": 3.963, "b": 13.15, "c": 10.463}, "sites": [["Ca", "4c", 0, 0.2432, 0.25], ["Tm", "4a", 0, 0, 0], ["Cu", "4c", 0, 0.5247, 0.25], ["Se", "4c", 0, 0.9131, 0.25], ["Se", "8f", 0, 0.3592, 0.5699]], "relaxed_in": "r²SCAN", "starting_structure": "a calculated one from the Alexandria database"}, "ground_state": {"method": "r²SCAN", "program": "our DFT code", "energy_above_hull_meV_per_atom": 0, "magnetic_order_without_4f_moments": "none"}, "notes_on_the_results": {"notes": ["Every transition is moved up by 0.59 eV, which makes the least direct gap 2.15 eV, as in HSE06. The band gap in HSE06 is 1.86 eV, and without phonons nothing is absorbed between the two.", "The transition across r²SCAN's least direct gap, at the zone-boundary point k = (0, 1, 0), is forbidden or nearly so: its Kane energy 2|p|²/m is under 0.01 eV. The first transition at that point whose mean Kane energy is 1 eV or more lies 1.60 eV higher.", "Direct absorption that is under 1 per μm, but can still matter in a thick piece, begins at the least direct gap of 2.15 eV.", "Some polarisation reaches 1 per μm at 2.35 eV, and at 2.90 eV all of them do, a spread of 0.55 eV. By axis, it is first reached at 2.35 eV along a, 2.60 eV along b and 2.90 eV along c. In between, the strongest absorption falls back to 1.5 per μm, at 2.58 eV.", "Up to 9 eV, the mean ε₂, smoothed by 0.1 eV, has peaks of 11 at 4.4 eV and 8.1 at 6.2 eV.", "The mean index rises by 0.1968 from 656 to 486 nm, for an Abbe number of 9.3, which doesn't count, since the crystal absorbs at or near those wavelengths.", "Sunlight (AM1.5G) offers 18.0 mA/cm² above the band gap of 1.86 eV, of which a film 500 nm thick on a mirror, with no reflection at its front, absorbs 7.0 by direct transitions. With only the radiative loss of a perfect absorber with that gap, a film's efficiency would be 9.9%."]}, "run_times": {"this_property": ["Our DFT code, HSE06 single point with band energies (12 atoms, 81 k-points, bands at 3 k-points): 3.1 min on 16 vCPUs (Intel Xeon).", "Our DFT code, r²SCAN single point with independent-particle optics (12 atoms, 80 k-points, 40-point k-mesh for the optics, 160 bands, k·p interpolation between the k-points): 3.3 min on 4 vCPUs (Intel Xeon).", "Our DFT code, r²SCAN single point with independent-particle optics (12 atoms, 80 k-points, 1 k-point for the optics, 41 empty bands): 46 s on 4 vCPUs (Intel Xeon).", "Together these used 65 vCPU-minutes."]}}